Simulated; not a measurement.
{"formula": "SnSb3(PO4)4", "space_group": "Pm", "property": "phonon spectrum", "method": {"name": "harmonic phonons by finite displacements in r²SCAN", "program": "Our DFT code for the forces and phonopy 4.13 for the interpolation, with our own scripts for the force constants and sums", "known_error": "In our tests of r²SCAN, 11 of 136 crystals with a measured structure had an imaginary mode, and in 7 crystals whose lowest mode was at 20i to 73i cm⁻¹, VASP's lay within 9 cm⁻¹ of it."}, "notes": ["The force constants are from frozen waves at 8 distinct wavevectors, on a superlattice that is at least 10 Å across.", "The zone's boundary is listed only where a wave doubles the cell.", "The dispersion's lines are in the reciprocal axes of the conventional cell, and run from Γ up to the wave that doubles the primitive cell. A point with * is interpolated, which is least sure for the lowest branches, and can make a real mode imaginary. Without the LO–TO splitting, its longitudinal modes may be too low at ζ = 0, and any interpolated point is less sure.", "A negative frequency is an imaginary one.", "Wavevectors q are in the reciprocal axes of the conventional cell.", "The values leave out spin–orbit coupling.", "The remaining notes are on the crystal's structure and ground state.", "r²SCAN can choose the wrong magnetic order, or give one to a crystal that really has none."], "caution": "Some of these results are doubtful; see the notes after them.", "structure": {"cell": {"a": 5.173, "b": 6.716, "c": 9.555, "beta": 89.17}, "sites": [["Sn", "1a", 0.1983, 0, -0.0249], ["Sb", "1a", 0.0121, 0, 0.4665], ["Sb", "1b", 0.6971, 0.5, 0.1516], ["Sb", "1b", 0.4996, 0.5, 0.6473], ["P", "1a", 0.6606, 0, 0.1959], ["P", "1a", 0.5392, 0, 0.6928], ["P", "1b", 0.1428, 0.5, 0.9178], ["P", "1b", 0.0432, 0.5, 0.4196], ["O", "1a", 0.3693, 0, 0.1644], ["O", "1a", 0.5357, 0, 0.8537], ["O", "1a", 0.6727, 0, 0.3572], ["O", "1a", 0.8318, 0, 0.6525], ["O", "1b", 0.334, 0.5, 0.4583], ["O", "1b", 0.8511, 0.5, 0.9588], ["O", "1b", 1.0407, 0.5, 0.2571], ["O", "1b", 1.1512, 0.5, 0.7562], ["O", "2c", 0.2791, 0.3168, 0.9772], ["O", "2c", 0.4005, 0.1827, 0.6339], ["O", "2c", 0.801, 0.182, 0.1331], ["O", "2c", 0.9034, 0.317, 0.4778]], "relaxed_in": "r²SCAN", "starting_structure": "a calculated one from the Alexandria database"}, "values": {"has_imaginary_modes": true, "most_imaginary_frequency_cm-1": -37, "most_imaginary_at": "q = (1/2, 0, 0)", "highest_frequency_cm-1": 1149, "optical_frequencies_at_gamma_cm-1": [-24, 52, 74, 81, 93, 99, 106, 109, 120, 122, 132, 135, 150, 151, 160, 175, 180, 181, 188, 189, 200, 206, 208, 208, 214, 239, 245, 252, 269, 356, 377, 403, 406, 407, 408, 426, 440, 467, 476, 482, 500, 512, 520, 521, 522, 525, 528, 529, 531, 633, 638, 646, 653, 956, 963, 964, 972, 975, 985, 990, 1000, 1012, 1012, 1015, 1027, 1041, 1047, 1083, 1134], "frequencies_at_zone_boundary_cm-1": {"q = (1/2, 0, 0)": [-37, 50, 63, 63, 64, 66, 84, 85, 94, 102, 108, 109, 136, 137, 143, 158, 166, 171, 175, 180, 182, 182, 188, 202, 204, 208, 212, 222, 227, 236, 241, 268, 364, 370, 410, 411, 412, 418, 426, 434, 467, 473, 495, 502, 518, 520, 521, 522, 523, 526, 530, 533, 639, 639, 660, 667, 955, 967, 969, 974, 978, 990, 991, 999, 1009, 1012, 1025, 1040, 1062, 1074, 1087, 1104], "q = (1/2, 0, 1/2)": [-36, 54, 56, 59, 60, 65, 86, 89, 100, 112, 115, 115, 128, 130, 133, 157, 160, 166, 166, 182, 187, 188, 190, 205, 212, 214, 216, 219, 222, 231, 239, 267, 364, 370, 410, 410, 410, 419, 423, 424, 474, 478, 492, 501, 518, 520, 521, 522, 523, 524, 533, 533, 640, 642, 658, 665, 957, 969, 973, 976, 980, 986, 991, 1002, 1007, 1012, 1025, 1040, 1047, 1071, 1090, 1107], "q = (0, 0, 1/2)": [-28, 36, 44, 44, 50, 74, 83, 90, 96, 98, 100, 101, 143, 145, 148, 151, 153, 155, 165, 169, 180, 186, 187, 194, 212, 219, 220, 225, 231, 242, 250, 268, 364, 370, 407, 408, 411, 417, 444, 448, 471, 475, 489, 494, 515, 515, 525, 526, 527, 527, 533, 535, 634, 637, 651, 654, 959, 964, 966, 976, 979, 990, 995, 1010, 1012, 1015, 1028, 1040, 1042, 1051, 1126, 1144], "q = (1/2, 1/2, 0)": [56, 70, 72, 75, 80, 84, 115, 117, 120, 126, 134, 134, 137, 143, 150, 155, 159, 163, 167, 170, 179, 188, 198, 206, 222, 222, 240, 240, 289, 294, 309, 318, 385, 392, 394, 400, 411, 415, 424, 435, 459, 461, 481, 482, 513, 515, 516, 519, 529, 530, 538, 540, 640, 641, 651, 656, 954, 968, 969, 971, 976, 979, 985, 999, 1014, 1015, 1033, 1038, 1066, 1100, 1103, 1120], "q = (1/2, 1/2, 1/2)": [57, 71, 76, 76, 105, 106, 108, 110, 115, 119, 119, 128, 134, 137, 140, 145, 167, 169, 177, 178, 182, 195, 197, 197, 226, 228, 232, 234, 290, 294, 310, 318, 387, 390, 397, 398, 410, 418, 422, 425, 467, 468, 472, 476, 515, 517, 518, 518, 531, 534, 535, 537, 644, 645, 647, 652, 956, 969, 970, 971, 975, 979, 985, 1001, 1015, 1023, 1025, 1035, 1067, 1097, 1107, 1115], "q = (0, 1/2, 1/2)": [58, 66, 69, 70, 91, 93, 94, 94, 115, 118, 118, 127, 134, 136, 139, 144, 164, 164, 167, 171, 194, 201, 203, 205, 234, 236, 240, 240, 293, 297, 313, 321, 384, 388, 395, 396, 412, 424, 425, 429, 467, 473, 474, 475, 515, 515, 516, 518, 536, 538, 539, 540, 637, 638, 639, 642, 959, 965, 965, 968, 975, 979, 986, 999, 1019, 1020, 1022, 1027, 1085, 1111, 1119, 1127], "q = (0, 1/2, 0)": [59, 61, 63, 63, 86, 90, 101, 104, 108, 114, 115, 120, 131, 138, 139, 146, 165, 166, 183, 184, 188, 188, 213, 220, 231, 232, 238, 239, 294, 297, 319, 327, 382, 389, 389, 398, 407, 407, 430, 439, 463, 466, 476, 476, 514, 518, 521, 521, 531, 531, 539, 542, 636, 639, 639, 643, 956, 965, 965, 967, 974, 979, 987, 1000, 1015, 1017, 1025, 1028, 1085, 1113, 1118, 1130]}, "dispersion_cm-1": {"(ζ, 0, 0)": {"ζ = 0": [-24, 0, 0, 0, 51, 74, 81, 93, 99, 106, 109, 120, 122, 132, 135, 150, 151, 160, 175, 180, 181, 188, 189, 200, 206, 208, 208, 214, 239, 245, 252, 269, 356, 377, 403, 406, 407, 408, 426, 440, 467, 476, 482, 500, 512, 520, 521, 521, 525, 528, 529, 531, 633, 638, 646, 653, 956, 963, 964, 972, 975, 985, 990, 1000, 1012, 1012, 1015, 1027, 1041, 1047, 1083, 1134], "ζ = 1/4*": [-33, -23, 34, 48, 56, 71, 76, 88, 93, 104, 112, 122, 130, 136, 136, 150, 155, 174, 175, 182, 186, 188, 196, 196, 203, 203, 212, 219, 229, 240, 247, 269, 359, 374, 408, 408, 410, 412, 425, 438, 467, 474, 484, 507, 514, 520, 520, 521, 525, 527, 528, 532, 627, 635, 651, 674, 955, 966, 969, 971, 973, 990, 990, 1004, 1010, 1012, 1026, 1032, 1040, 1064, 1085, 1118], "ζ = 1/2": [-37, 50, 63, 63, 64, 66, 84, 85, 94, 102, 108, 109, 136, 137, 143, 158, 166, 171, 175, 180, 182, 182, 188, 202, 204, 208, 212, 222, 227, 236, 241, 268, 364, 370, 410, 411, 412, 418, 426, 434, 467, 473, 495, 502, 518, 520, 521, 522, 523, 526, 530, 533, 639, 639, 660, 667, 955, 967, 969, 974, 978, 990, 991, 999, 1009, 1012, 1025, 1040, 1062, 1074, 1087, 1104]}, "(0, ζ, 0)": {"ζ = 0": [-24, 0, 0, 0, 51, 74, 81, 93, 99, 106, 109, 120, 122, 132, 135, 150, 151, 160, 175, 180, 181, 188, 189, 200, 206, 208, 208, 214, 239, 245, 252, 269, 356, 377, 403, 406, 407, 408, 426, 440, 467, 476, 482, 500, 512, 520, 521, 521, 525, 528, 529, 531, 633, 638, 646, 653, 956, 963, 964, 972, 975, 985, 990, 1000, 1012, 1012, 1015, 1027, 1041, 1047, 1083, 1134], "ζ = 1/4*": [17, 30, 77, 79, 85, 90, 92, 99, 107, 112, 114, 117, 118, 122, 146, 149, 167, 171, 173, 176, 181, 196, 200, 210, 217, 227, 241, 243, 247, 259, 285, 294, 366, 381, 398, 403, 406, 408, 427, 440, 464, 470, 475, 485, 516, 519, 520, 521, 528, 531, 534, 537, 634, 639, 645, 648, 955, 962, 964, 969, 972, 983, 987, 1003, 1014, 1019, 1023, 1029, 1057, 1073, 1115, 1126], "ζ = 1/2": [59, 61, 63, 63, 86, 90, 101, 104, 108, 114, 115, 120, 131, 138, 139, 146, 165, 166, 183, 184, 188, 188, 213, 220, 231, 232, 238, 239, 294, 297, 319, 327, 382, 389, 389, 398, 407, 407, 430, 439, 463, 466, 476, 476, 514, 518, 521, 521, 531, 531, 539, 542, 636, 639, 639, 643, 956, 965, 965, 967, 974, 979, 987, 1000, 1015, 1017, 1025, 1028, 1085, 1113, 1118, 1130]}, "(0, 0, ζ)": {"ζ = 0": [-24, 0, 0, 0, 51, 74, 81, 93, 99, 106, 109, 120, 122, 132, 135, 150, 151, 160, 175, 180, 181, 188, 189, 200, 206, 208, 208, 214, 239, 245, 252, 269, 356, 377, 403, 406, 407, 408, 426, 440, 467, 476, 482, 500, 512, 520, 521, 521, 525, 528, 529, 531, 633, 638, 646, 653, 956, 963, 964, 972, 975, 985, 990, 1000, 1012, 1012, 1015, 1027, 1041, 1047, 1083, 1134], "ζ = 1/4*": [-27, 20, 23, 39, 49, 74, 83, 91, 93, 102, 105, 107, 132, 135, 138, 153, 157, 158, 166, 177, 181, 182, 189, 200, 202, 216, 220, 222, 234, 242, 252, 269, 359, 375, 406, 407, 408, 421, 428, 444, 469, 476, 485, 498, 513, 518, 524, 524, 525, 528, 530, 533, 634, 637, 649, 653, 956, 963, 966, 973, 977, 990, 994, 1003, 1012, 1016, 1027, 1027, 1041, 1049, 1094, 1147], "ζ = 1/2": [-28, 36, 44, 44, 50, 74, 83, 90, 96, 98, 100, 101, 143, 145, 148, 151, 153, 155, 165, 169, 180, 186, 187, 194, 212, 219, 220, 225, 231, 242, 250, 268, 364, 370, 407, 408, 411, 417, 444, 448, 471, 475, 489, 494, 515, 515, 525, 526, 527, 527, 533, 535, 634, 637, 651, 654, 959, 964, 966, 976, 979, 990, 995, 1010, 1012, 1015, 1028, 1040, 1042, 1051, 1126, 1144]}}, "density_of_states": {"bin_width_cm-1": 100, "percent_of_modes": [10, 21, 12, 4, 13, 11, 6, 0, 0, 10, 10, 2], "percent_imaginary": 0.4}, "mean_frequency_cm-1": null, "zero_point_energy_meV_per_atom": null, "vibrational_entropy_J_per_K_mol_atoms": null, "isochoric_heat_capacity_J_per_K_mol_atoms": null}, "ground_state": {"method": "r²SCAN", "program": "our DFT code", "energy_above_hull_meV_per_atom": 56, "magnetic_order": "ferromagnetic", "kind_of_order_is_decided_in_this_method": false}, "notes_on_the_results": {"notes": ["No Born charges could be had, so the LO–TO splitting is left out near Γ, and the top of each band of modes may be too low. So may the highest frequency, and any gap between the bands may be too wide or not be real.", "There are imaginary modes at 4 of the 8 wavevectors that were calculated. The lowest calculated mode is 37i cm⁻¹ at q = (1/2, 0, 0). It has 52% of its kinetic energy on O, 22% on Sn and 20% on Sb, and moves the atoms mostly along b. O moves furthest. So the crystal would distort at 0 K, unless zero-point motion prevents it. Heat can make such a structure stable, which harmonic phonons can't show.", "The sums over the modes don't count as values, since they need every mode to be real. With every imaginary mode, which is 0.4% of all, taken as a real one of the same size, the sums over the zone give a mean frequency of 462 cm⁻¹, a zero-point energy of 85.9 meV per atom, and at 298 K an entropy of 19.0 and a heat capacity of 16.8 J/(K·mol of atoms). The lowest gap in the spectrum runs from 327 to 356 cm⁻¹.", "The forces are those of its calculated ferromagnetic order at 0 K.", "The remaining notes are on the crystal's structure and ground state.", "The crystal's relaxation moved far from the starting structure.", "The magnetic order is undecided, since a rougher run with opposed spins, which are slight within the atomic spheres, ended near or below parallel spins and wasn't followed up.", "In r²SCAN, a gap as narrow as this crystal's is often half the real one, or less."]}, "run_times": {"this_property": ["Our DFT code, r²SCAN single point, 365 runs (spin-polarised): from 28 s (24 atoms, 192 k-points) to 7.7 min (48 atoms, 96 k-points) on 16 vCPUs, summing to 8.4 h.", "Our DFT code, PBEsol single point (24 atoms, 36 k-points, spin-polarised): 19 s on 4 vCPUs (AMD EPYC).", "Our DFT code, PBEsol single point (24 atoms, 280 k-points, spin-polarised): 28 s on 16 vCPUs (AMD EPYC).", "Our DFT code, PBEsol relaxation (24 atoms, 120 k-points, spin-polarised, 9 steps): 33 s on 16 vCPUs (AMD EPYC).", "Our DFT code, PBEsol single point with band energies, 3 runs (24 atoms, 280 k-points, spin-polarised): from 29 s (bands at 45 k-points) to 2.8 min (bands at 15 k-points) on 16 vCPUs, summing to 4.6 min.", "phonopy, phonon spectrum and thermal properties from given force constants (24 atoms): 2 s on 4 vCPUs (AMD EPYC).", "phonopy, phonon density of states from given force constants (24 atoms): 1 s on 4 vCPUs (AMD EPYC).", "phonopy, phonon dispersion from given force constants (24 atoms): 1 s on 4 vCPUs (AMD EPYC).", "Together these used 136 vCPU-hours."]}}